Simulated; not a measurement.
{"reaction": "[VO₂F₃]²⁻ + H⁺ + e⁻ ⇌ [VOF₃(OH)]²⁻", "what": "Reduction of V(V) with 3 × fluoride, at a net charge of −2, to V(IV), with a proton for each electron", "ligand": {"name": "fluoride", "as_a_neutral_molecule": "HF", "SMILES_without_its_movable_protons,_and_with_its_donors_numbered": "[F-:1]"}, "about": "An equilibrium in water at 25 °C and infinite dilution, of the sort that decides what wet etches, cleans and polishes dissolve and keep in solution. A complex here has one central atom, and is given in its lowest form found, with whatever number of bound waters that has. Ions and ligands are crossed to fill series, so many of these species would really precipitate, polymerise or react further, or form too slowly to be seen, and none of that is considered.", "series": ["Reduction of M(V) with 3 × fluoride, at a net charge of −2, to M(IV), with a proton for each electron", "Reduction of V(V) with 3 × L, at a net charge of −2, to V(IV), with a proton for each electron", "Reduction of V(V) with n × fluoride, at a net charge of −2, to V(IV), with a proton for each electron", "Reduction of V(V) with 3 × fluoride, at a net charge of q, to V(IV), with a proton for each electron"], "method": {"solvent": "There are two models of the water, both inside a continuum. The fuller one gives each solute 12 explicit outer waters, beyond any that are bound to its centre. The other has no outer waters. The continuum has no hydrogen bonds, and hydrates small or highly charged ions too weakly, so without outer waters a reaction that neutralises charge is often too favourable by many powers of ten.", "structures": "The learned potential OrbMol-v2, with a cheap continuum and corrections from DFT, searched the number of bound waters, the donors, the protons' places, the shape and the conformation. The lowest forms were then relaxed in B3LYP-D4 by PySCF, in C-PCM water with SMD's radii, with def2-SVP on H to F, def2-TZVP on heavier atoms (less the main groups' f functions), and diffuse functions on N, chalcogens and halogens. They were ranked by their free energy in ωB97M-V, the main method, less 8 kJ/mol for each bound water, which is our estimate of its gain from outer waters. The lowest was given outer waters, as were any close second and any likely form with one or two more bound waters, which may last only among outer ones. The lowest of those was then taken, by that method and the potential's vibrations, or by DFT's own where those were in doubt. It's used in every method. The model with no outer waters uses the form from which that cluster was begun, which needn't be its own lowest. Except under its clusters, a species is described below as it is with no outer waters.", "outer_waters": "The learned potential searched about 250 arrangements of the outer waters on that form, and B3LYP-D4 relaxed the whole of the likeliest cluster in which the solute keeps its protons and ligands. Its vibrations are from one-sided differences of DFT's forces, less the potential's estimate of their anharmonic error. A solute X has the chemical potential of X(H₂O)₁₂, less that of (H₂O)₁₂ at a twelfth of the liquid's concentration. One minimum so stands for the liquid's many arrangements. Bound waters may come off as it relaxes, which leaves more than 12 outer ones, and those further ones are subtracted at water's own chemical potential. The solute's conformation isn't searched again among the waters, so it may keep an inner hydrogen bond that they would really open. A free ligand, or an ion with only water's ligands, usually has the mean of two or three independent searches. Any CCSD(T) value with outer waters is ωB97M-V's, plus what CCSD(T) changes in the reaction without them, in which each proton is for this counted as H₃O⁺ less H₂O. There is none if a species has another form among the waters.", "free_energies": "All methods share the terms for nuclear motion: a rigid rotor with B3LYP-D4's unscaled harmonic vibrations, from differences of its forces, with Grimme's free-rotor entropy for modes under about 100 cm⁻¹. Small imaginary wavenumbers, which waters' nearly free turns often give, count as real. The terms include the spin's multiplicity and the symmetry number, which for a complex and its clusters is that of its donors on the nearest ideal polyhedron, halved if it's chiral and its ligand isn't. A linear complex has the whole molecule's, if that is larger. Other forms, conformers and orbital degeneracy aren't counted. Solutes are at 1 mol/L, and water is the pure liquid.", "stand_ins": "So it searched again, with a closed-shell element standing in for the centre, for the forms and outer waters of [VO₂F₃]²⁻, and for the forms and outer waters of [VOF₃(OH)]²⁻. DFT relaxed both results with the real element, and the second was taken if it was clearly lower or a new form.", "energies": "Final energies are single points by PySCF, in the def2-TZVPD basis with density fitting, in SMD's continuum of water at 25 °C, with SMD18's radii for Br and I and at least 2 Å for each metal. Elements past Kr have def2's scalar-relativistic core potentials, and there is no other relativity, no spin–orbit coupling and no counterpoise correction. The second continuum is C-PCM, with 1.2 times the van der Waals radii (1.32 Å for H, and at least 2.4 Å for metals) and no surface tensions. The values in a vacuum are on the same structures. There most ions with two or more negative charges don't bind their last electrons, which only the basis holds in. ωB97M-V was repeated in def2-QZVPPD, as a check of the basis. Psi4 repeated ωB97M-V as a second code, with PCMSolver's IEF-PCM on the same spheres, in the median of five tilings. It began from PySCF's orbitals in a small basis, and took from PySCF SMD's surface tensions and any core potentials' integrals. Open shells are unrestricted. Several fillings of the centre's open shell were tried where its levels lie close.", "water": "With outer waters, a water molecule's chemical potential is the step from (H₂O)₁₂ to (H₂O)₁₃, by the means of about 16 searches of each. Without them, it's that of one molecule in the continuum, at 55.34 mol/L.", "electrons": "The electron is at the standard hydrogen electrode, with H₂ gas at 1 bar calculated in the same method.", "properties": "Charges, spins and Wiberg's bond orders are of ωB97M-V's orbitals in SMD, in intrinsic atomic orbitals that are built on the free atoms' Hartree–Fock orbitals. The frontier levels are that calculation's too, where the lowest empty one is often a diffuse state, and the dipole is about the centre of mass.", "tests": "Of 464 species that were searched again with twice the starts, 13 came out over 14 kJ/mol lower with outer waters, which is 2.5 powers of ten in a constant, and 13 as much higher. The largest fall was 25 kJ/mol. Of 925 searches of outer waters on ions that had several, 1 ended over 25 kJ/mol above their middle one, or the lower of two. Such a stray is left out, but wouldn't be noticed in a complex with a ligand, which nearly always has only one. In 189 reactions with no outer waters, ωB97M-V/def2-QZVPPD was 2.9 kJ/mol from the main method on average (4.2% of their free energies' mean size). In 189 reactions with no outer waters, ωB97M-V by Psi4 was 0.9 kJ/mol from the main method on average (1.3% of their free energies' mean size).", "runs": "The runs below include those on rival forms, whose warnings needn't apply to the forms that are used."}, "results": [{"model": "with 12 outer waters", "equation": "[VO₂F₃]²⁻ + H⁺ + e⁻ ⇌ [VOF₃(OH)]²⁻", "known_error": "Against 76 potentials that were measured, or follow from measured constants, ωB97M-V's values with 12 outer waters were 0.20 V off on average (34% of their mean size), with a mean error of +0.12. The other methods' average misses were: PBE0-D3(BJ) 0.19, r²SCAN-D4 0.31, CCSD(T) 0.08 (on 12). Between like-charged cases that differ only in the ion or the ligand, the 104 changes were off by 35% of their measured mean size, and 96% of the 83 of 0.2 V or more had the right sign. Within one oxidation state, the 46 changes were off by 14% of their measured mean size, and 100% of the 35 of 0.2 V or more had the right sign. The check of ωB97M-V, whose marks were 0.3 V, 50% and 85%, was passed. For the 2 with this case's charges, the mean error was −0.12. Too few have this ion or this ligand to give an error for those.", "scatter": "Independent searches of one solute's outer waters scatter by about 6 kJ/mol, which here is a standard deviation of about 0.08 in the value.", "standard potential against the hydrogen electrode, in V": {"ωB97M-V": 1.01, "PBE0-D3(BJ)": 0.84, "r²SCAN-D4": 0.27}, "agreement": "The 3 methods agree in sign, and span 0.74, or 73% of ωB97M-V's value. They share the structures and the model of the water, whose errors aren't in that spread."}, {"model": "with no outer waters", "equation": "[VO₂F₃]²⁻ + H⁺ + e⁻ ⇌ [VOF₃(OH)]²⁻", "known_error": "Against 76 potentials that were measured, or follow from measured constants, ωB97M-V's values with no outer waters were 0.47 V off on average (83% of their mean size), with a mean error of +0.43. The other methods' average misses were: PBE0-D3(BJ) 0.36, r²SCAN-D4 0.27, LC-ωPBE-D3(BJ) 0.44, CCSD(T) 0.29 (on 12). Between like-charged cases that differ only in the ion or the ligand, the 104 changes were off by 29% of their measured mean size, and 99% of the 83 of 0.2 V or more had the right sign. Within one oxidation state, the 46 changes were off by 18% of their measured mean size, and 100% of the 35 of 0.2 V or more had the right sign. The check of ωB97M-V, whose marks were 0.3 V, 50% and 85%, was missed. For the 2 with this case's charges, the mean error was −0.19. Too few have this ion or this ligand to give an error for those.", "standard potential against the hydrogen electrode, in V": {"ωB97M-V": 0.93, "PBE0-D3(BJ)": 0.76, "r²SCAN-D4": 0.18, "LC-ωPBE-D3(BJ)": 0.91}, "agreement": "The 4 methods agree in sign, and span 0.75, or 81% of ωB97M-V's value. They share the structures and the model of the water, whose errors aren't in that spread.", "in_another_continuum": {"ωB97M-V in C-PCM": 0.92}, "repeats": {"ωB97M-V": 0.928, "ωB97M-V/def2-QZVPPD": 0.949, "ωB97M-V by Psi4": 0.928}}], "change_per_unit_of_pH_V": -0.059, "free_energy's_parts_kJ_per_mol, with H₂ as the reductant": {"ωB97M-V energy in a vacuum": -110.8, "ωB97M-V SMD solvation": -1.9, "B3LYP-D4 nuclear motion, with spin and symmetry": 23.1, "total with no outer waters": -89.5, "ωB97M-V change to the model with outer waters": -8.3, "total with 12 outer waters": -97.8}, "species": [{"species": "[VO₂F₃]²⁻", "spin": "singlet", "coordination_number": 5, "shape": "trigonal bipyramidal", "opposite_each_other": ["F and F"], "bonds_to_the_centre": [{"donor": "F", "B3LYP-D4_lengths_Å": [1.891, 1.912, 1.912], "ωB97M-V_bond_orders": [0.47, 0.47, 0.47]}, {"donor": "O", "B3LYP-D4_lengths_Å": [1.634, 1.634], "ωB97M-V_bond_orders": [1.71, 1.71]}], "ωB97M-V_charges_e": {"V": 1.51, "F, on average": -0.68, "O, on average": -0.74}, "ωB97M-V_levels_eV": {"highest filled": -10.073, "lowest empty": 0.688}, "ωB97M-V_dipole_D": 0.96, "ωB97M-V_SMD_solvation_energy_kJ_per_mol": -897.7, "B3LYP-D4_zero_point_energy_kJ_per_mol": 30.6, "symmetry_number": 2, "searched": {"relaxations by the learned potential": 352, "constitutions ranked by DFT": 11, "forms that DFT began to relax": 15}, "B3LYP-D4_harmonic_wavenumbers_cm⁻¹": "88 222 285 303 309 331 344 394 445 540 902 957", "B3LYP-D4_atoms_Å": "V 0.000 0.000 0.000; F -1.744 -0.721 -0.310; F -0.998 1.601 0.118; F 1.436 1.213 0.348; O 0.337 -0.983 1.261; O 0.644 -0.590 -1.381", "its_clusters_with_outer_waters": [{"hydrogen_bonds_given_to_the_outer_waters": 0, "hydrogen_bonds_taken_from_them": 8, "ωB97M-V_charge_on_them_e": -0.44, "B3LYP-D4_bonds_to_the_centre_Å": {"F": [1.876, 1.885, 1.977], "O": [1.623, 1.632]}, "ωB97M-V_chemical_potential_less_that_with_no_outer_waters_kJ_per_mol": -23.9}], "the_first_cluster's_B3LYP-D4_atoms_Å": "V 0.000 0.000 0.000; F -1.813 0.495 0.146; F 0.288 1.667 0.812; F 1.977 0.030 0.006; O -0.092 -1.384 0.841; O -0.045 -0.305 -1.603; O 0.268 -2.855 -2.624; H 0.436 -3.344 -1.789; H 0.124 -1.930 -2.318; O 0.673 3.748 -0.946; H 0.487 3.075 -0.260; H 1.651 3.687 -1.067; O -0.340 2.177 -3.046; H 0.012 2.779 -2.352; H -0.258 1.292 -2.640; O 5.537 -0.274 -2.624; H 6.107 -0.027 -1.880; H 5.262 -1.213 -2.440; O 0.800 -3.803 -0.041; H 0.456 -4.574 0.434; H 0.359 -3.016 0.360; O 3.407 3.327 -1.200; H 3.532 2.958 -0.297; H 3.320 2.512 -1.752; O -3.344 -0.486 -1.876; H -2.705 -0.832 -2.516; H -2.787 -0.132 -1.149; O 2.577 -2.816 -4.065; H 1.724 -2.853 -3.557; H 2.573 -3.609 -4.621; O 3.026 0.874 -2.437; H 3.927 0.476 -2.483; H 2.624 0.499 -1.628; O 4.594 -2.768 -2.172; H 3.886 -2.830 -2.858; H 4.104 -2.655 -1.320; O 3.461 1.935 1.244; H 2.895 1.225 0.865; H 4.310 1.504 1.424; O 3.228 -2.393 0.187; H 2.472 -3.017 0.162; H 2.803 -1.509 0.139"}, {"species": "[VOF₃(OH)]²⁻", "spin": "doublet", "spins_tried": ["doublet"], "ωB97M-V_⟨S²⟩": 0.759, "coordination_number": 5, "shape": "distorted trigonal bipyramidal", "opposite_each_other": ["F and F"], "bonds_to_the_centre": [{"donor": "F", "B3LYP-D4_lengths_Å": [1.905, 1.923, 1.929], "ωB97M-V_bond_orders": [0.47, 0.45, 0.44]}, {"donor": "O", "B3LYP-D4_lengths_Å": [1.625], "ωB97M-V_bond_orders": [1.79]}, {"donor": "OH", "B3LYP-D4_lengths_Å": [1.916], "ωB97M-V_bond_orders": [0.61]}], "ωB97M-V_charges_e": {"V": 1.5, "F, on average": -0.71, "O": -0.76, "OH": -0.61}, "ωB97M-V_spin_on_the_centre": 1.05, "most_positive_proton": {"on": "O", "ωB97M-V_charge_e": 0.368, "B3LYP-D4_bond_length_Å": 0.969}, "ωB97M-V_levels_eV": {"highest filled": -8.534, "lowest empty": 1.003}, "ωB97M-V_dipole_D": 2.15, "ωB97M-V_SMD_solvation_energy_kJ_per_mol": -899.5, "B3LYP-D4_zero_point_energy_kJ_per_mol": 56.9, "symmetry_number": 1, "searched": {"relaxations by the learned potential": 352, "constitutions ranked by DFT": 9, "forms that DFT began to relax": 17}, "B3LYP-D4_harmonic_wavenumbers_cm⁻¹": "86 203 237 245 275 291 302 404 422 480 507 553 765 955 3788", "B3LYP-D4_atoms_Å": "V 0.000 0.000 0.000; F 1.293 -0.223 1.413; F -1.092 -0.613 -1.459; F 1.469 -0.284 -1.179; O -0.395 1.573 0.109; O -1.134 -1.094 1.090; H -0.747 -1.162 1.976", "forms_compared_with_outer_waters": {"about": "Each is from its own search, and as DFT left it. Their free energies are by ωB97M-V and the learned potential's vibrations, and are unsure by about 10 kJ/mol. ", "forms": [{"form": "[VOF₃(OH)]²⁻", "spin": "doublet", "shape": "trigonal bipyramidal", "donors": {"F": 3, "O": 1, "OH": 1}, "free_energy_kJ_per_mol": 0}, {"form": "[VOF₃(OH)(H₂O)]²⁻", "spin": "doublet", "shape": "octahedral", "donors": {"F": 3, "O": 1, "OH": 1, "H₂O": 1}, "free_energy_kJ_per_mol": 1}]}, "its_clusters_with_outer_waters": [{"hydrogen_bonds_given_to_the_outer_waters": 1, "hydrogen_bonds_taken_from_them": 8, "ωB97M-V_charge_on_them_e": -0.49, "B3LYP-D4_bonds_to_the_centre_Å": {"F": [1.929, 1.943, 1.946], "O": [1.603], "OH": [1.911]}, "ωB97M-V_chemical_potential_less_that_with_no_outer_waters_kJ_per_mol": -32.2}], "the_first_cluster's_B3LYP-D4_atoms_Å": "V 0.000 0.000 0.000; F 0.206 1.089 1.596; F 0.408 -1.441 -1.243; F 1.776 0.619 -0.427; O -1.141 0.796 -0.797; O -0.729 -1.367 1.119; H -1.117 -1.079 1.971; O 1.063 -3.236 1.840; H 0.623 -3.809 2.486; H 0.380 -2.547 1.596; O 3.765 0.367 1.426; H 3.101 0.386 0.704; H 3.426 -0.318 2.053; O 1.926 2.478 4.999; H 2.764 2.290 5.448; H 2.167 2.600 4.044; O -1.868 -0.861 3.742; H -1.947 -1.742 4.138; H -1.012 -0.507 4.076; O 0.705 -0.499 -3.749; H 1.280 0.278 -3.566; H 0.594 -0.910 -2.862; O -1.783 0.474 -4.397; H -1.886 0.326 -5.348; H -0.882 0.123 -4.186; O 2.724 -1.468 3.228; H 2.214 -2.149 2.732; H 2.022 -0.899 3.621; O 0.649 0.181 4.075; H 0.501 0.524 3.162; H 1.039 0.945 4.560; O -2.075 -3.486 0.057; H -1.306 -3.927 -0.348; H -1.663 -2.679 0.459; O 0.691 -4.094 -0.841; H 0.919 -4.017 0.109; H 0.603 -3.151 -1.102; O 2.249 1.654 -2.849; H 3.196 1.586 -3.040; H 2.149 1.314 -1.930; O 2.361 2.633 2.298; H 1.522 2.226 1.992; H 3.015 1.929 2.081"}], "run_times": ["a search by a learned potential (OrbMol-v2, with a cheap continuum), with single points and forces by B3LYP-D4 in C-PCM water in PySCF, 2 runs (10 to 12 atoms): 114 to 162 s each on 8 vCPUs (AMD EPYC, Intel Xeon).", "relaxation of the likeliest forms by B3LYP-D4 in C-PCM water, in PySCF, 3 runs (3 to 9 atoms): 17 to 248 s each on 4 vCPUs (AMD EPYC, Intel Xeon).", "a search by a learned potential (OrbMol-v2, with a cheap continuum and a closed-shell stand-in for the centre), with single points and forces by B3LYP-D4 in C-PCM water in PySCF, 2 runs (10 to 12 atoms): 101 to 174 s each on 8 vCPUs (AMD EPYC, Intel Xeon).", "a search by a learned potential (OrbMol-v2, with a cheap continuum), with single points by B3LYP-D4 in C-PCM water in PySCF (3 atoms): 18 s on 8 vCPUs (AMD EPYC).", "vibrations by B3LYP-D4 in C-PCM water, in PySCF, 4 runs (2 to 7 atoms): 5 to 117 s each on 4 vCPUs (AMD EPYC).", "def2-TZVPD single points in PySCF, in four functionals in SMD water, and in ωB97M-V also in C-PCM and a vacuum, 6 runs (2 to 7 atoms): 5 to 222 s each on 4 vCPUs (AMD EPYC, Intel Xeon).", "a search for forms with more bound waters by a learned potential (OrbMol-v2, with a cheap continuum), with single points by B3LYP-D4 in C-PCM water in PySCF, 2 runs (10 to 12 atoms): 36 to 45 s each on 8 vCPUs (AMD EPYC).", "a search of outer waters by a learned potential (OrbMol-v2, with a cheap continuum), 4 runs (42 to 46 atoms): 409 to 965 s each on 32 vCPUs (AMD EPYC, Intel Xeon).", "relaxation with outer waters by B3LYP-D4 in C-PCM water, in PySCF, 8 runs (42 to 46 atoms): 814 to 2,229 s each on 16 vCPUs (AMD EPYC, Intel Xeon).", "a search of outer waters by a learned potential (OrbMol-v2, with a cheap continuum), with a closed-shell stand-in for the centre, 4 runs (42 to 46 atoms): 895 to 1,387 s each on 32 vCPUs (AMD EPYC).", "def2-TZVPD single points in PySCF, in three functionals in SMD water, 4 runs (42 to 46 atoms): 984 to 1,218 s each on 16 vCPUs (AMD EPYC, Intel Xeon).", "vibrations with outer waters by B3LYP-D4 in C-PCM water, in PySCF, 3 runs (42 to 43 atoms): 1,268 to 1,899 s each on 32 vCPUs (AMD EPYC).", "relaxation of the likeliest forms by B3LYP-D4 in C-PCM water, in PySCF, 2 runs (10 atoms): 264 to 493 s each on 8 vCPUs (Intel Xeon).", "relaxation by B3LYP-D4 in C-PCM water, in PySCF (2 atoms): 17 s on 4 vCPUs (AMD EPYC).", "ωB97M-V/def2-QZVPPD single point in SMD water, in PySCF, 4 runs (2 to 7 atoms): 5 to 115 s each on 4 vCPUs (AMD EPYC)."]}